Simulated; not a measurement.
{"formula": "NaSmCoWO6", "space_group": "P2_1", "property": "lattice thermal conductivity", "of": {"temperature_K": 600}, "method": {"name": "the phonons' Boltzmann equation with three-phonon, four-phonon and isotope scattering but none by spins, and wave-like tunnelling between branches, on forces from r²SCAN+U", "program": "Our DFT code, phono3py 4.13 and FourPhonon 1.3, with our own scripts for the force constants", "known_error": "In our test of r²SCAN near 300 K on 7 crystals with such strongly damped phonons, it was typically a factor of 1.4 from the measured value, and mostly too low. None of those was a metal or a magnet, or held hydrogen."}, "notes": ["The crystal is taken as perfectly ordered, and any mixing of its elements on one kind of site, as in a solid solution, would usually lower the conductivity, and greatly if their masses differ widely.", "The conductivity is a mean over directions, for the perfect lattice as it is at 0 K, whether or not that survives to this temperature.", "The force constants were fitted to the forces in 70 randomly displaced supercells, with Born charges found by perturbation theory in our DFT code with PBEsol+U, on the crystal as relaxed in that, with a U of 3.32 eV on Co and 6.2 eV on W.", "The forces are those of the antiferromagnetic state that was calculated, at 0 K. Heat that the spins carry is left out, and so is their scattering of phonons. That scattering would lower the lattice's part, above all where the spins are disordered. In our test at 300 K, MnF₂, MnO and MnTe, and NiO and Fe₂O₃ with a U, came out at 0.7 to 1.4 times their measured conductivities, but Cr₂O₃ at 3.4 times.", "The strongest bonds set the cubic forces' share, which says little of a loosely held atom.", "The carriers' medians are weighted by the heat that each mode carries, and that of the free path needn't be the product of the other two. These medians follow whichever modes still carry the heat, so more scattering can raise them.", "Branches are counted from the lowest at each wavevector.", "The phonons' mesh has 315 wavevectors, and a listed mode's share of the heat is that of all its equivalent wavevectors together. The modes nearest Γ also stand for the longer waves that the mesh misses, so their shares, and those of the lowest frequencies, depend on the mesh.", "Tunnelling between branches is in the conductivity, and is left out of the shares of the heat and of the medians.", "The 4f levels of Sm, which scatter phonons and hold heat in a real crystal, are left out.", "The heat capacity and the diffusivity too are the vibrations' alone.", "Wavevectors q are in the reciprocal axes of the conventional cell.", "Our tests of these vibrations against measurement had no crystal with a partly filled 4f shell in the core.", "The values leave out spin–orbit coupling.", "The remaining notes are on the crystal's structure and ground state.", "Sm is calculated as trivalent, with its 4f electrons held in the core, so their moment and levels are left out. Its PAW file is pslibrary's, regenerated with an added f projector that was set by agreement with VASP.", "Sm's empty 4f level may really lie below the conduction band, and narrow the gap.", "The ground state's band edges weren't searched for again with spin–orbit coupling, so its gap with that may be too wide. VASP's runs for spin–orbit coupling didn't start from the ground state's filling of the orbitals, and with a U they may have ended in others.", "In our tests on oxides, the gap in r²SCAN with a U missed measured ones by 0.5 eV on average, and was about as often too wide as too narrow.", "With spin–orbit coupling a gap in r²SCAN+U is usually too narrow, so it needn't be nearer the real one than the gap without.", "The ground state's values with spin–orbit coupling are our DFT code's without it, plus the changes that VASP finds in r²SCAN+U, since our DFT code can't add it with our PAW files that hold 4f electrons in the core.", "r²SCAN+U can choose the wrong magnetic order, or give one to a crystal that really has none."], "caution": "Some of these results are doubtful; see the notes after them.", "structure": {"cell": {"a": 5.415, "b": 5.543, "c": 7.83, "beta": 90.3}, "sites": [["Na", "2a", 0.246, 0, 0.0007], ["Sm", "2a", 0.2627, 0.0906, 0.5001], ["Co", "2a", 0.2505, 0.5391, 0.7525], ["W", "2a", 0.2418, 0.535, 0.2328], ["O", "2a", 0.0448, 0.219, 0.7793], ["O", "2a", 0.0715, 0.2414, 0.2148], ["O", "2a", 0.1563, 0.508, 0.4936], ["O", "2a", 0.3302, 0.5652, 0.0107], ["O", "2a", 0.4446, 0.8082, 0.3092], ["O", "2a", 0.4725, 0.835, 0.6927]], "relaxed_in": "r²SCAN+U (U = 2.3 eV on Co and 3 eV on W)", "starting_structure": "a calculated one from the Open Quantum Materials Database"}, "values": {"conductivity_W_per_m_K": 2.1, "conductivity_by_axis_W_per_m_K": {"a": 2.2, "b": 2.3, "c": 1.9}, "isotopically_pure_conductivity_W_per_m_K": 2.1, "conductivity_in_100_nm_grains_W_per_m_K": 1.8, "conductivity_by_axis_within_one_100_nm_grain_W_per_m_K": {"a": 1.9, "b": 2.0, "c": 1.6}, "frequency_below_which_heat_is_carried_in_100_nm_grains_cm-1": {"50%": 57, "90%": 227}, "percent_of_heat_by_the_lowest_three_branches_in_100_nm_grains": 77, "lattice_thermal_diffusivity_mm2_per_s": 0.65, "isochoric_heat_capacity_MJ_per_m3_K": 3.29, "heat_carriers": {"median_free_path_nm": 18, "median_speed_km_per_s": 2.7, "median_lifetime_ps": 6.3, "percent_of_heat_capacity_that_carries_half_the_heat": 0.37}, "frequency_below_which_heat_is_carried_cm-1": {"50%": 50, "90%": 171}, "percent_of_heat_by_frequency_cm-1": {"0 to 50": 50, "50 to 100": 34, "100 to 150": 4, "150 to 200": 3, "200 to 250": 1, "250 to 300": 0, "300 to 350": 1, "350 to 400": 1, "400 to 450": 1, "over 450": 4}, "percent_of_heat_by_branch": {"1": 27, "2": 29, "3": 26, "4": 1, "5": 1, "6": 1, "7 to 60": 15}, "modes_that_carry_the_most_heat": [{"branch": 3, "at": "q = (1/9, 0, 0)", "equivalent_wavevectors": 2, "frequency_cm-1": 38, "speed_km_per_s": 5.4, "lifetime_ps": 18, "percent_of_heat": 5.6}, {"branch": 1, "at": "q = (0, 0, 1/5)", "equivalent_wavevectors": 2, "frequency_cm-1": 25, "speed_km_per_s": 2.8, "lifetime_ps": 33, "percent_of_heat": 4.0}, {"branch": 3, "at": "q = (0, 1/7, 0)", "equivalent_wavevectors": 2, "frequency_cm-1": 46, "speed_km_per_s": 5.0, "lifetime_ps": 8.7, "percent_of_heat": 3.3}, {"branch": 2, "at": "q = (1/9, 1/7, 0)", "equivalent_wavevectors": 4, "frequency_cm-1": 33, "speed_km_per_s": 2.9, "lifetime_ps": 16, "percent_of_heat": 3.2}, {"branch": 3, "at": "q = (0, 0, 1/5)", "equivalent_wavevectors": 2, "frequency_cm-1": 45, "speed_km_per_s": 5.1, "lifetime_ps": 7.7, "percent_of_heat": 3.0}, {"branch": 2, "at": "q = (0, 0, 1/5)", "equivalent_wavevectors": 2, "frequency_cm-1": 26, "speed_km_per_s": 2.8, "lifetime_ps": 24, "percent_of_heat": 2.8}, {"branch": 1, "at": "q = (1/9, 1/7, 0)", "equivalent_wavevectors": 4, "frequency_cm-1": 30, "speed_km_per_s": 2.6, "lifetime_ps": 16, "percent_of_heat": 2.6}, {"branch": 3, "at": "q = (1/9, 1/7, 0)", "equivalent_wavevectors": 4, "frequency_cm-1": 60, "speed_km_per_s": 5.0, "lifetime_ps": 4.1, "percent_of_heat": 2.5}], "heat_capacity_weighted_anharmonic_linewidth_percent_of_frequency": 6.0, "cubic_forces_at_classical_thermal_displacements_percent_of_harmonic": 23, "four_phonon_percent_of_heat_carrying_phonons_scattering": 9, "tunnelling_percent_of_conductivity": 30}, "ground_state": {"method": "r²SCAN+U", "program": "our DFT code", "energy_above_hull_meV_per_atom": 0, "magnetic_order_without_4f_moments": "antiferromagnetic"}, "notes_on_the_results": {"notes": ["Those differ slightly, which adds to the error of any difference between the runs, and can by itself fail a check.", "The conductivity would be 7% higher without four-phonon scattering, and unchanged in the relaxation-time approximation.", "Our own correction for the longest sound waves, which phono3py's mesh samples poorly, gives 13% of the conductivity.", "The grains' walls are taken to scatter every phonon. The conductivity in grains includes 0.64 W/(m K) of tunnelling, which was calculated again with the walls' scattering added to the modes' widths. The values by axis within one grain include tunnelling.", "Tunnelling isn't calculated again for the mean values without four-phonon scattering and with one isotope of each element, but is held at 0.64 W/(m K).", "By the fitted force constants, the lowest optical mode at Γ is 86 cm⁻¹, moving the atoms mostly along a, with 53% of its kinetic energy on W, 22% on Sm and 14% on O; and the lowest mode of the waves that double the cell, at q = (0, 0, 1/2), is 48 cm⁻¹, moving the atoms mostly along b, with 39% of its kinetic energy on Sm, 35% on W and 15% on O. A mode can be low because its atoms are heavy, so these shares needn't show which atom is held most loosely.", "At 600 K its phonons are strongly damped. Heat then also shifts their frequencies, which is left out, and can change the value by a third or more.", "A separate calculation of its harmonic spectrum, by frozen waves, found no imaginary mode at its own wavevectors."]}, "run_times": {"this_property": ["Drawing of randomly displaced supercells: 5 s on 4 vCPUs (Intel Xeon).", "Our DFT code, r²SCAN+U single point, 73 runs (spin-polarised): from 42 s (120 atoms, 3 k-points) to 30 min (200 atoms, 4 k-points) on 16 vCPUs, summing to 5.7 h.", "Our DFT code, r²SCAN+U single point, with its SCF unconverged (200 atoms, 2 k-points, spin-polarised): 52 min on 16 vCPUs (Intel Xeon).", "Our DFT code, r²SCAN+U single point (200 atoms, 2 k-points, spin-polarised): 68 min on 32 vCPUs (Intel Xeon).", "Our DFT code, PBEsol+U single point, 3 runs (40 atoms, spin-polarised): from 29 s to 5.5 min (both of those: 24 k-points) on 16 vCPUs, summing to 8.1 min.", "Our DFT code, PBEsol+U search for the lowest filling of the orbitals (40 atoms, 9 k-points, spin-polarised, light settings): 9.1 min on 4 vCPUs (AMD EPYC).", "Our DFT code, PBEsol+U relaxation (40 atoms, 24 k-points, spin-polarised, 7 steps): 4.2 min on 16 vCPUs (AMD EPYC).", "Our DFT code, PBEsol+U single point with band energies, 2 runs (40 atoms, 96 k-points, spin-polarised): 76 s (bands at 20 k-points) and 2.7 min (bands at 73 k-points) on 16 vCPUs (AMD EPYC).", "Our DFT code, PBEsol+U DFPT permittivity and Born charges with their ground state (40 atoms, 32 k-points, 128-point k-mesh for the field's response in a reduced basis, spin-polarised): 13 min on 32 vCPUs (Intel Xeon).", "phono3py and FourPhonon, phonon Boltzmann transport with three-phonon scattering and randomly sampled four-phonon processes, after a fit of force constants to given forces (20 atoms, 315 three-phonon q-points): 15 min on 16 vCPUs (AMD EPYC).", "Together these used 158 vCPU-hours."]}}